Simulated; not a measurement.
{"formula": "Bi4Sb2S9", "space_group": "C2/c", "property": "lattice thermal conductivity", "of": {"temperature_K": 600}, "method": {"name": "the phonons' Boltzmann equation by relaxation times, with three-phonon and isotope scattering, and wave-like tunnelling between branches, on forces from r²SCAN+rVV10", "program": "The DFT code and phono3py 4.13, with our own scripts for the force constants", "known_error": "In our tests near 300 K, some in PBEsol, crystals that were too anharmonic for this method or had imaginary modes came out at 0.3 to 4 times the measured value."}, "notes": ["Bi and Sb are ordered here on sites with like surroundings, over which a real sample may mix them at random. The conductivity is the ordered model's. Scattering by disorder is left out, so the disordered alloy's may be several times lower, above all where it mixes unlike masses.", "An element's sites are numbered in the order in which the structure lists them.", "Wavevectors q are in the reciprocal axes of the conventional cell.", "The vibrations are calculated without spin–orbit coupling, which can shift them with such heavy atoms.", "The remaining notes are on the crystal's structure and ground state.", "Without spin–orbit coupling, the gap in r²SCAN+rVV10 of a compound of Pb, Bi or Po can be far wider than the real one, as it is in PbTe and Bi₂Te₃.", "With spin–orbit coupling a gap in r²SCAN+rVV10 is usually too narrow, so it needn't be nearer the real one than the gap without."], "caution": "Some of these results are doubtful; see the notes after them.", "values": {"conductivity_W_per_m_K": null}, "structure": {"cell": {"a": 11.401, "b": 7.698, "c": 18.958, "beta": 88.01}, "sites": [["Bi", "8f", 0.166, 0.0097, 0.4803], ["Bi", "8f", 0.163, 0.0125, 0.6793], ["Sb", "8f", 0.0095, 0.5002, 0.8457], ["S", "4e", 0, 0.7368, 0.25], ["S", "8f", 0.0174, 0.1599, 0.0731], ["S", "8f", 0.1506, 0.3332, 0.2657], ["S", "8f", 0.1582, 0.2522, 0.5791], ["S", "8f", 0.1767, 0.3496, 0.9035]], "relaxed_in": "r²SCAN+rVV10", "starting_structure": "a calculated one from the Alexandria database"}, "ground_state": {"method": "r²SCAN+rVV10", "program": "dft", "energy_above_hull_meV_per_atom": 75, "magnetic_order": "none"}, "notes_on_the_results": {"notes": ["The conductivity isn't settled, since the fitted force constants give imaginary phonons, among them one of 3i cm⁻¹ at q = (1, 0, 1/4) (in the Brillouin zone of C2/c), with 61% of its kinetic energy on Bi (35% on Bi1 and 26% on Bi2), 23% on S and 16% on Sb, which may be the fit's error or a real instability.", "With the imaginary modes simply left out, phono3py gives 0.52 W/(m K) at 600 K, as a mean over directions, with principal values from 0.45 to 0.63. That is by relaxation times and tunnelling, and without four-phonon scattering. It may be far off, and counts as no value. In our test in DFT, five real crystals with modes of up to 110i cm⁻¹ came out at 0.3 to 1.9 times their measured conductivities.", "Its harmonic spectrum, by frozen waves, leaves it unsettled whether any mode is imaginary. The lowest came out at 2i cm⁻¹ at the zone-boundary point q = (1, 0, 0).", "The remaining notes are on the crystal's structure and ground state.", "The ground state's band edges weren't searched for again with spin–orbit coupling, so its gap with that may be too wide."]}, "run_times": {"this_property": ["Drawing of randomly displaced supercells: 3 s on 4 vCPUs (AMD EPYC).", "r²SCAN+rVV10 single point, 74 runs: from 14 s (90 atoms, 3 k-points) to 1.9 min (150 atoms, 2×2×2 k-mesh) on 16 vCPUs, summing to 46 min.", "r²SCAN DFPT permittivity and Born charges with their ground state (30 atoms, 24 k-points, further k-points of its own for the field's response): 10 s on one H100 GPU.", "phono3py, harmonic phonons, after a fit of force constants to given forces (30 atoms, 210 q-points): 6.2 min on 16 vCPUs (AMD EPYC).", "phono3py, phonon Boltzmann transport by relaxation times with three-phonon scattering, after a fit of force constants to given forces (30 atoms, 210 q-points): 12 min on 16 vCPUs (AMD EPYC).", "Together these used 17 vCPU-hours and 10 s of an H100."]}}